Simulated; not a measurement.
{"reaction": "InMe2I → InMe2 + I", "what": "Loss of I from iododimethylindium as a radical, in the gas", "ligands": {"Me": "methyl"}, "about": "Each species is calculated as one uncharged molecule in vacuum, in its lowest form found, whatever its form in a real solid, liquid or vapour. Molecules are chosen to fill series, and some have never been made.", "series": ["Loss of I from MMe2I as a radical, in the gas", "Loss of X from InMe2X as a radical, in the gas", "Loss of I from InIZ2 as a radical, in the gas"], "method": {"program": "The DFT code, in Gaussian basis sets, with all electrons and scalar relativity (X2C).", "structures": "Shapes, conformers and spins were searched with the learned potential OrbMol-v2. The lowest few of each spin were then relaxed in PBE0-D3(BJ), which also gave the harmonic vibrations. That used x2c-TZVPPall on C and H, and the energies' basis on other atoms.", "energies": "Single points on those structures, each with a search for lower electronic states, in x2c-TZVPPall (quadruple zeta from K on) with added diffuse functions, and with no counterpoise correction. Open shells are unrestricted, and so is a singlet where that lowers it. Each species has the spin that is lowest in ωB97M-V, which is the main method. ωB97M(2) is a double hybrid.", "CCSD(T)": "On restricted Hartree–Fock orbitals, in x2c-TZVPPall, plus MP2's change on going to x2c-QZVPPall with added diffuse functions. Hf to Hg instead have cc-pwCVTZ-PP and cc-pwCVQZ-PP, with core potentials. The valence is correlated, with any shells just under it, and the rest is frozen. It isn't extrapolated to a complete basis.", "thermal_terms": "An ideal gas at 1 bar, of rigid rotors with PBE0-D3(BJ)'s unscaled harmonic vibrations. The entropy of modes under about 100 cm⁻¹ is damped by Grimme's formula. Only one conformer counts, so entropies and free energies of floppy molecules are rough. All the methods share these terms, and the spin–orbit shift.", "charges_and_bond_orders": "Intrinsic charges and spin populations come from the DFT code's own form of intrinsic atomic orbitals, and bond orders are Wiberg–Mayer indices in similar orbitals.", "spin_orbit_coupling": "Its shift is that of self-consistent two-component PBE0, in a triple-zeta basis with spin–orbit core potentials on heavy atoms. A light degenerate radical has its first-order lowering instead, and a free F, Cl or Br atom has its hydride's shift plus that lowering (an atom's from the DFT code's built-in PBE atom)."}, "check_against_measurements": "This reaction counts as unchecked, as the check had too few cases like it. On 36 measured main-group bond enthalpies (nearly all to H, halogens or alkyls, and none of them to Ga or In), ωB97M-V is off by a mean of 10 kJ/mol (3.1%), and passes the marks that were set beforehand.", "check_of_the_search": "Of 139 random reactions that were searched again, with 2.5 times the effort and other random starts, 0 of 263 species and 2 of 32 saddles came out over 4 kJ/mol lower. The largest fall in a barrier was 41 kJ/mol (13%). The reaction enthalpies moved by a mean of 0.1 kJ/mol (0.04%). That leaves out 1 whose repeat hadn't ended.", "products_less_reactants": {"enthalpy_at_298_K_kJ_per_mol": {"ωB97M-V": 299.7, "PBE0-D3(BJ)": 306.1, "r²SCAN-D4": 301.7, "ωB97M(2)": 311.8, "CCSD(T)": 308.5}, "agreement": "The 5 values agree on its sign. They span 12 kJ/mol, or 4% of ωB97M-V's.", "its_parts_kJ_per_mol": {"ωB97M-V electronic energy": 336.0, "spin–orbit shift": -31.5, "PBE0-D3(BJ) zero-point energy": -6.4, "heating to 298 K": 1.6}, "PBE0-D3(BJ)_entropy_at_298_K_J_per_mol_K": 132, "ωB97M-V_Gibbs_energy_at_1_bar_kJ_per_mol": {"298 K": 260, "500 K": 232, "700 K": 204}, "D3(BJ)_dispersion's_part_of_PBE0's_value_kJ_per_mol": 6.1}, "the_broken_bond_in_PBE0-D3(BJ)": {"ligand": "I", "distances_Å": {"In–I": 2.706}, "bond_order": 1.0, "relaxed_force_constant_N_per_m": 123, "ligand's_intrinsic_charge_e": -0.3, "ligand's_Bader_charge_e": -0.54, "electronic_energy_to_part_the_unrelaxed_fragments_kJ_per_mol": 352, "their_relaxation_afterwards_kJ_per_mol": {"the rest": -11, "the ligand": 0}}, "ceilings_on_the_rate": {"method": "A rough ceiling, as no path was searched: the equilibrium constant, times the rate at which the two products would rejoin if every collision of hard spheres 5 Å across did so, and at most kT/h. A barrier to rejoining, a change of spin or the need to line up makes the real rate lower, perhaps by powers of ten. It's the forward rate alone, in the high-pressure limit, so a small molecule at a reactor's pressure can be far slower, and a surface far faster. The rates aren't checked against measurements, and an error of 10 kJ/mol changes one 8-fold at 300 °C. The methods share their entropies, whose error can be tenfold too, and isn't in the spread.", "200 °C": {"log10_of_the_rate_per_s": {"ωB97M-V": -16.4, "PBE0-D3(BJ)": -17.1, "r²SCAN-D4": -16.6, "ωB97M(2)": -17.7, "CCSD(T)": -17.4}, "spread_across_methods_in_powers_of_ten": 1.3, "in_ωB97M-V": {"set_by": "the products' parting", "ΔH_kJ_per_mol": 300, "log10_of_the_prefactor_of_exp(−ΔH/RT)_per_s": 16.7}}, "300 °C": {"log10_of_the_rate_per_s": {"ωB97M-V": -10.6, "PBE0-D3(BJ)": -11.2, "r²SCAN-D4": -10.8, "ωB97M(2)": -11.7, "CCSD(T)": -11.4}, "spread_across_methods_in_powers_of_ten": 1.1, "in_ωB97M-V": {"set_by": "the products' parting", "ΔH_kJ_per_mol": 300, "log10_of_the_prefactor_of_exp(−ΔH/RT)_per_s": 16.7}}, "400 °C": {"log10_of_the_rate_per_s": {"ωB97M-V": -6.6, "PBE0-D3(BJ)": -7.1, "r²SCAN-D4": -6.7, "ωB97M(2)": -7.5, "CCSD(T)": -7.2}, "spread_across_methods_in_powers_of_ten": 0.9, "in_ωB97M-V": {"set_by": "the products' parting", "ΔH_kJ_per_mol": 299, "log10_of_the_prefactor_of_exp(−ΔH/RT)_per_s": 16.7}}}, "species": [{"species": "InMe2I", "name": "iododimethylindium", "formula": "C2H6IIn", "spin": "singlet", "starts_relaxed": {"by the learned potential": 16, "by DFT, until clearly higher": 1}, "in_PBE0-D3(BJ)": {"bonds_to_the_centre": [{"ligand": "Me", "count": 2, "distances_Å": {"In–C": 2.139}, "bond_order": 0.86, "relaxed_force_constant_N_per_m": 197, "ligand's_intrinsic_charge_e": -0.28}, {"ligand": "I", "count": 1, "distances_Å": {"In–I": 2.706}, "bond_order": 1.0, "relaxed_force_constant_N_per_m": 123, "ligand's_intrinsic_charge_e": -0.3}], "angles_degrees": {"C–In–C": [137], "C–In–I": [112]}, "centre's_charge_e": {"intrinsic": 0.86, "Bader": 1.21}, "dipole_moment_D": 3.57, "highest_filled_level_eV": -6.95, "orbital_gap_eV": 5.57, "zero_point_energy_kJ_per_mol": 187.7, "entropy_at_298_K_J_per_mol_K": 388, "strongest_harmonic_infrared_bands_[cm⁻¹,km/mol]": [[185, 25], [536, 32], [728, 30], [752, 106], [3063, 15]], "atoms_Å": "In 0.000 0.000 0.000; C 0.726 0.545 -1.937; H 0.514 -0.269 -2.631; H 1.807 0.675 -1.885; H 0.264 1.462 -2.299; C -1.427 0.761 1.402; H -1.860 1.703 1.068; H -2.217 0.022 1.532; H -0.931 0.904 2.361; I 1.197 -2.248 0.916"}}, {"species": "InMe2", "name": "dimethylindium", "formula": "C2H6In", "spin": "doublet", "⟨S²⟩_in_ωB97M-V": 0.754, "starts_relaxed": {"by the learned potential": 16, "by DFT, until clearly higher": 1}, "in_PBE0-D3(BJ)": {"bonds_to_the_centre": [{"ligand": "Me", "count": 2, "distances_Å": {"In–C": 2.196}, "bond_order": 0.87, "relaxed_force_constant_N_per_m": 154, "ligand's_intrinsic_charge_e": -0.31}], "angles_degrees": {"C–In–C": [118]}, "centre's_charge_e": {"intrinsic": 0.63, "Bader": 0.77}, "centre's_intrinsic_spin_population": 0.71, "dipole_moment_D": 0.25, "highest_filled_level_eV": -4.88, "orbital_gap_eV": 2.68, "zero_point_energy_kJ_per_mol": 181.3, "entropy_at_298_K_J_per_mol_K": 340, "strongest_harmonic_infrared_bands_[cm⁻¹,km/mol]": [[467, 48], [718, 47], [3043, 39], [3134, 24], [3164, 14]], "atoms_Å": "In 0.000 0.000 0.000; C 1.225 0.946 -1.559; H 1.843 1.720 -1.097; H 1.878 0.186 -1.992; H 0.613 1.384 -2.345; C 0.968 -0.555 1.892; H 0.259 -0.539 2.718; H 1.372 -1.564 1.794; H 1.788 0.138 2.093"}}, {"species": "I", "name": "iodine atom", "formula": "I", "smiles": "[I]", "spin": "doublet", "⟨S²⟩_in_ωB97M-V": 0.753}], "run_times": ["search over shapes, conformers and spins, with the learned potential OrbMol-v2, 2 runs (9 to 10 atoms): 23 to 25 s each on 4 vCPUs (AMD EPYC).", "PBE0-D3(BJ) relaxations and vibrations, in the DFT code, 3 runs (1 to 10 atoms): 6 to 142 s each on 4 vCPUs (AMD EPYC).", "single points in four functionals, with PBE0's charges and bond orders, in the DFT code, 3 runs (1 to 10 atoms): 7 to 130 s each on 4 vCPUs (AMD EPYC).", "PBE0 single points without and with spin–orbit coupling, in the DFT code, 3 runs (1 to 10 atoms): 4 to 22 s each on 4 vCPUs (AMD EPYC).", "CCSD(T) in a triple-zeta basis, and MP2 in a quadruple-zeta one, in the DFT code (10 atoms): 48 s on 16 vCPUs (AMD EPYC).", "CCSD(T) in a triple-zeta basis, and MP2 in a quadruple-zeta one, in the DFT code (9 atoms): 49 s on 8 vCPUs (AMD EPYC).", "CCSD(T) in a triple-zeta basis, and MP2 in a quadruple-zeta one, in the DFT code (1 atoms): 5 s on 4 vCPUs (AMD EPYC).", "PBE0-D3(BJ) single points of the two unrelaxed fragments, in the DFT code (9 atoms): 11 s on 4 vCPUs (AMD EPYC)."]}